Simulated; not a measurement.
{"formula": "Na3BiO4", "space_group": "P2/c", "property": "Seebeck coefficient against doping and temperature", "of": {"carriers": "electrons"}, "method": {"name": "Boltzmann equation at a constant relaxation time, on r²SCAN's bands with spin–orbit coupling", "program": "The DFT code and BoltzTraP2 26.3.1", "known_error": "In our only tests with gaps over 1 eV in r²SCAN, on three oxides and TiCoSb, whose gaps reach 2.2 eV, it fell short of all 14 measured coefficients, typically by a third."}, "notes": ["BoltzTraP2 interpolated the bands from 195 k-points that symmetry leaves distinct, and misses further points near the edges by about 1 meV.", "Each mass is that of one parabolic band with as many electrons and the same conductivity or Seebeck coefficient.", "The values without an axis are for grains of all orientations side by side. In so low a symmetry the axes are the conductivity's principal ones, which are found anew at each doping and temperature.", "While one sign of carrier conducts, the coefficient depends on how the relaxation time changes with energy, and not on its length. The second set of values has scattering in proportion to the density of states, which in doped crystals missed measurements by more, nearly always falling short, and sometimes had the wrong sign.", "The highest power factor is sought among the dopings of 10¹⁷ to 10²¹ per cm³ that give the coefficient the carriers' own sign, and leave the Fermi level within 0.5 eV of the gap.", "Doping only moves the Fermi level in the static crystal's bands, which is crude at 10²¹ per cm³. Phonon drag and polarons are left out, and whether the crystal can be so doped or so heated isn't calculated.", "The remaining notes are on the crystal's structure and ground state.", "The gap in r²SCAN is typically 20 to 30% too narrow, by our tests."], "caution": "Some of these results are doubtful; see the notes after them.", "structure": {"cell": {"a": 5.839, "b": 6.676, "c": 5.652, "beta": 109.81}, "sites": [["Na", "2e", 0, 0.1023, 0.25], ["Na", "2e", 0, 0.6292, 0.25], ["Na", "2f", 0.5, 0.8816, 0.25], ["Bi", "2f", 0.5, 0.363, 0.25], ["O", "4g", 0.2646, 0.1538, 0.0315], ["O", "4g", 0.2913, 0.3989, 0.5012]], "relaxed_in": "r²SCAN", "starting_structure": "a measured one from the Crystallography Open Database"}, "values": {"net_doping_per_cm3": [1e+18, 1e+19, 1e+20, 1e+21], "seebeck_coefficient_microvolt_per_K": {"300 K": [-383, -194, -61, null], "600 K": [-475, -281, -114, null], "900 K": [-532, -335, -156, null]}, "seebeck_coefficient_with_scattering_by_density_of_states_microvolt_per_K": {"300 K": [-330, -148, -32, null], "600 K": [-419, -227, -68, null], "900 K": [-471, -276, -100, null]}, "seebeck_coefficient_by_axis_microvolt_per_K": {"best conducting": {"300 K": [-383, -195, -61, null], "600 K": [-476, -282, -115, null], "900 K": [-533, -337, -158, null]}, "second": {"300 K": [-383, -194, -61, null], "600 K": [-475, -281, -113, null], "900 K": [-531, -335, -155, null]}, "third": {"300 K": [-382, -194, -60, null], "600 K": [-474, -280, -112, null], "900 K": [-530, -334, -154, null]}}, "conductivity_over_relaxation_time_1e18_per_ohm_m_s": {"300 K": [0.064, 0.63, 5.5, null], "600 K": [0.059, 0.58, 5.3, null], "900 K": [0.054, 0.54, 5.0, null]}, "conductivity_over_relaxation_time_by_axis_1e18_per_ohm_m_s": {"best conducting": {"300 K": [0.07, 0.69, 6.2, null], "600 K": [0.065, 0.65, 5.9, null], "900 K": [0.061, 0.6, 5.6, null]}, "second": {"300 K": [0.065, 0.64, 5.7, null], "600 K": [0.06, 0.6, 5.4, null], "900 K": [0.055, 0.55, 5.1, null]}, "third": {"300 K": [0.056, 0.55, 4.8, null], "600 K": [0.052, 0.51, 4.6, null], "900 K": [0.047, 0.47, 4.3, null]}}, "fermi_level_above_the_conduction_band_bottom_eV": {"300 K": [-0.05, 0.02, 0.17, null], "600 K": [-0.16, -0.03, 0.15, null], "900 K": [-0.29, -0.1, 0.12, null]}, "conductivity_mass_in_electron_masses": {"300 K": [0.44, 0.45, 0.51, null], "600 K": [0.48, 0.48, 0.53, null], "900 K": [0.52, 0.52, 0.57, null]}, "seebeck_mass_in_electron_masses": {"300 K": [0.42, 0.42, 0.45, null], "600 K": [0.43, 0.44, 0.45, null], "900 K": [0.45, 0.45, 0.46, null]}, "highest_power_factor_over_relaxation_time_1e10_W_per_m_K2_s": {"300 K": 2.6, "600 K": 7.0, "900 K": 12}, "doping_at_that_power_factor_per_cm3": {"300 K": 2e+19, "600 K": 7e+19, "900 K": 1e+20}, "seebeck_coefficient_at_that_power_factor_microvolt_per_K": {"300 K": -132, "600 K": -137, "900 K": -143}, "gap_of_these_bands_eV": 1.68}, "ground_state": {"method": "r²SCAN", "program": "dft", "energy_above_hull_meV_per_atom": 0, "magnetic_order": "none"}, "notes_on_the_results": {"notes": ["The bands have a gap of 1.68 eV, against a gap of 1.66 eV without spin–orbit coupling.", "Within 0.3 eV of their bottom, the conduction bands have minima at Γ (one valley).", "A null Seebeck coefficient at one doping is where the Fermi level would lie over 0.5 eV beyond the gap, which wasn't calculated.", "The remaining notes are on the crystal's structure and ground state.", "Learned potentials relaxed some other structures of this formula and put them higher, and DFT didn't calculate them, so one may still be lower."]}, "run_times": {"this_property": ["r²SCAN+SOC single point with band energies, 3 runs (16 atoms, 48 k-points): from 12 s (bands at 40 k-points) to 35 s (bands at 128 k-points) on 16 vCPUs (AMD EPYC), summing to 68 s.", "BoltzTraP2, band interpolation and Boltzmann transport (16 atoms, 15 bands, 195 irreducible k-points): 9 s on 4 vCPUs (AMD EPYC).", "BoltzTraP2, band interpolation and search for valleys (16 atoms, 15 bands, 195 irreducible k-points): 3 s on 4 vCPUs (AMD EPYC).", "Together these used 19 vCPU-minutes."]}}